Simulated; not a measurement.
{"formula": "CaCuO2", "space_group": "P2_1/c", "property": "refractive index and optical absorption", "method": {"name": "r²SCAN by independent particles, moved to HSE06's gap, without excitons, local fields, phonons or spin–orbit coupling", "program": "dft", "known_error": "We have no test on magnets, and in our tests on 54 other crystals with direct gaps over 1.2 eV, it missed the refractive index measured below the gap by 3% on average."}, "notes": ["The onsets share the error of HSE06's gap. In our tests on nine magnetic oxides of copper, HSE06's gap was always wider than the measured one, by 1.4 eV on average.", "The remaining notes are on the crystal's structure and ground state.", "r²SCAN can choose the wrong magnetic order, or give one to a crystal that really has none."], "caution": "Some of these results are doubtful; see the notes after them.", "structure": {"cell": {"a": 3.303, "b": 10.734, "c": 5.403, "beta": 94.7}, "sites": [["Ca", "4e", 0.1831, 0.1367, 0.4348], ["Cu", "4e", 0.3723, 0.6209, 0.5414], ["O", "4e", 0.3019, 0.7355, 0.8131], ["O", "4e", 0.3513, 0.5087, 0.2582]], "relaxed_in": "r²SCAN", "starting_structure": "a calculated one from the Alexandria database"}, "values": {"refractive_index_at_long_wavelengths": 2.15, "electronic_permittivity": 4.64, "refractive_index_at_589_nm": 2.28, "refractive_index_at_589_nm_by_polarisation": {"along a": 1.92, "along b": 2.4, "perpendicular to the ab plane": 2.47}, "birefringence_at_long_wavelengths": 0.402, "birefringence_at_589_nm": 0.545, "abbe_number": 11, "onset_of_direct_absorption_at_1_per_μm_eV": 3.48, "onset_above_band_gap_eV": 0.08, "onset_of_direct_absorption_at_10_per_μm_eV": 3.53, "direct_absorption_at_589_nm_per_μm": 0, "efficiency_of_an_ideal_solar_cell_0.5_μm_thick_by_direct_absorption_percent": 1.4}, "ground_state": {"method": "r²SCAN", "program": "dft", "energy_above_hull_meV_per_atom": 27, "magnetic_order": "antiferromagnetic"}, "notes_on_the_results": {"notes": ["Every transition is moved up by 2.14 eV, which makes the least direct gap 3.45 eV, as in HSE06. The band gap in HSE06 is 3.40 eV, and without phonons nothing is absorbed between the two.", "The transition across r²SCAN's least direct gap is forbidden or nearly so: its Kane energy 2|p|²/m is under 0.01 eV. No transition at that point up to 3.0 eV higher has a mean Kane energy of 1 eV. But absorption is strong just above that gap, so the transition across the least direct gap doesn't describe the edge.", "Some polarisation reaches 1 per μm at 3.47 eV, and at 3.76 eV all of them do, a spread of 0.29 eV. The first polarisation lies at 6° from c and the last perpendicular to the bc plane, 83° apart.", "Up to 10 eV, the mean ε₂, smoothed by 0.1 eV, has peaks of 7.4 at 3.8 eV and 3.7 at 7.7 eV.", "The shift exceeds the gap that it corrects, so the strength of the absorption near the edge is uncertain. Where that absorption is strong, the index is uncertain too, even at long wavelengths. In a magnet one shift for all transitions is crude, and those within an ion's own shell, which colour many such crystals, are missing.", "The remaining notes are on the crystal's structure and ground state.", "The crystal's relaxation began in space group Pnma with 16 atoms in the primitive cell, and didn't keep that symmetry.", "Another structure of this formula, one from the Materials Project in space group P4/mmm, lies 19 meV per atom below the crystal.", "Without a U, the gap in r²SCAN of a compound with moments on an open d shell can be several times too narrow."]}, "run_times": {"this_property": ["HSE06 single point with band energies (32 atoms, 24 k-points, bands at 4 k-points, spin-polarised): 97 s on 16 vCPUs (AMD EPYC).", "r²SCAN single point with independent-particle optics (32 atoms, 108 k-points, 291 bands, k·p interpolation between the k-points, spin-polarised): 2.6 min on 16 vCPUs (AMD EPYC).", "r²SCAN single point with independent-particle optics (32 atoms, 108 k-points, 1 k-point for the optics, 80 empty bands, spin-polarised): 58 s on 16 vCPUs (AMD EPYC).", "Together these used 83 vCPU-minutes."]}}